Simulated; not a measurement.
{"formula": "C13H9N7O8S2Zn", "space_group": "C2/c", "property": "electric field gradients and quadrupole couplings", "method": {"name": "r²SCAN+rVV10", "program": "dft", "known_error": "In our tests on 74 crystals, 83 quadrupole couplings of various elements lay typically 10% from the measured ones, and within 25% four times in five, though small ones can be far off."}, "notes": ["The gradients are for atoms at rest. Vzz is the tensor's principal value of largest size. A coupling is the size of eQVzz/h, for the isotope's tabulated quadrupole moment Q (Stone, IAEA, INDC(NDS)-0833, 2021). A site's number counts its element's sites in the structure's order.", "Our tests had no ²H, and no ¹⁴N in a molecule. Where water or a CH₃, NH₃ or NH₄ group turns, a measured coupling is an average, and can be far smaller.", "The remaining notes are on the crystal's structure and ground state.", "In a crystal of molecules, the gap in r²SCAN+rVV10 was typically 35 to 45% narrower than by G₀W₀ in our tests."], "caution": "Some of these results are doubtful; see the notes after them.", "values": {"sites": {"Zn": {"Vzz_1e21_V_per_m2": 5.61, "asymmetry": 0.86, "isotope": "67Zn", "quadrupole_coupling_size_MHz": 16.6, "highest_NQR_line_MHz": 4.48}, "C1": {"Vzz_1e21_V_per_m2": 4.22, "asymmetry": 0.17}, "C2": {"Vzz_1e21_V_per_m2": 2.46, "asymmetry": 0.83}, "C3": {"Vzz_1e21_V_per_m2": 3.43, "asymmetry": 0.12}, "C4": {"Vzz_1e21_V_per_m2": 3.02, "asymmetry": 0.35}, "C5": {"Vzz_1e21_V_per_m2": -1.13, "asymmetry": 0.95}, "C6": {"Vzz_1e21_V_per_m2": -2.63, "asymmetry": 0.06}, "C7": {"Vzz_1e21_V_per_m2": -2.1, "asymmetry": 0.17}, "O1": {"Vzz_1e21_V_per_m2": 22.2, "asymmetry": 0.44, "isotope": "17O", "quadrupole_coupling_size_MHz": 13.7, "highest_NQR_line_MHz": 3.98}, "O2": {"Vzz_1e21_V_per_m2": 21.0, "asymmetry": 0.91, "isotope": "17O", "quadrupole_coupling_size_MHz": 13.0, "highest_NQR_line_MHz": 3.48}, "O3": {"Vzz_1e21_V_per_m2": 20.7, "asymmetry": 0.99, "isotope": "17O", "quadrupole_coupling_size_MHz": 12.8, "highest_NQR_line_MHz": 3.39}, "O4": {"Vzz_1e21_V_per_m2": -14.1, "asymmetry": 0.16, "isotope": "17O", "quadrupole_coupling_size_MHz": 8.7, "highest_NQR_line_MHz": 2.6}, "N1": {"Vzz_1e21_V_per_m2": -7.15, "asymmetry": 0.16, "Vzz_axis": "along b", "isotope": "14N", "quadrupole_coupling_size_MHz": 3.54, "highest_NQR_line_MHz": 2.79}, "N2": {"Vzz_1e21_V_per_m2": 0.7, "asymmetry": 0.06, "Vzz_axis": "towards a neighbouring O", "isotope": "14N", "quadrupole_coupling_size_MHz": 0.345, "highest_NQR_line_MHz": 0.264}, "N3": {"Vzz_1e21_V_per_m2": 5.51, "asymmetry": 0.51, "Vzz_axis": "at 25° to its shortest bond (to C)", "isotope": "14N", "quadrupole_coupling_size_MHz": 2.72, "highest_NQR_line_MHz": 2.39}, "N4": {"Vzz_1e21_V_per_m2": -4.72, "asymmetry": 0.52, "Vzz_axis": "at 89° to the line to its nearest atom, an H", "isotope": "14N", "quadrupole_coupling_size_MHz": 2.33, "highest_NQR_line_MHz": 2.05}, "H1": {"Vzz_1e21_V_per_m2": 2.79, "asymmetry": 0.02, "isotope": "2H", "quadrupole_coupling_size_MHz": 0.193, "highest_NQR_line_MHz": 0.145}, "H2": {"Vzz_1e21_V_per_m2": 2.99, "asymmetry": 0.04, "isotope": "2H", "quadrupole_coupling_size_MHz": 0.207, "highest_NQR_line_MHz": 0.157}, "H3": {"Vzz_1e21_V_per_m2": 3.05, "asymmetry": 0.14, "isotope": "2H", "quadrupole_coupling_size_MHz": 0.211, "highest_NQR_line_MHz": 0.165}, "H4": {"Vzz_1e21_V_per_m2": 2.95, "asymmetry": 0.08, "isotope": "2H", "quadrupole_coupling_size_MHz": 0.204, "highest_NQR_line_MHz": 0.157}, "H5": {"Vzz_1e21_V_per_m2": 3.06, "asymmetry": 0.05, "isotope": "2H", "quadrupole_coupling_size_MHz": 0.212, "highest_NQR_line_MHz": 0.162}, "S": {"Vzz_1e21_V_per_m2": 17.1, "asymmetry": 0.57, "isotope": "33S", "quadrupole_coupling_size_MHz": 28.7, "highest_NQR_line_MHz": 15.1}}}, "structure": {"cell": {"a": 17.991, "b": 13.035, "c": 7.54, "beta": 103.02}, "sites": [["Zn", "4e", 0, 0.2142, 0.25], ["C", "4e", 0, 0.5784, 0.25], ["C", "8f", 0.0575, 0.4185, 0.3575], ["C", "8f", 0.0602, 0.475, 0.8584], ["C", "8f", 0.1156, 0.3526, 0.478], ["C", "8f", 0.1523, 0.1872, 0.556], ["C", "8f", 0.203, 0.0309, 0.6553], ["C", "8f", 0.2487, 0.408, 0.2286], ["O", "8f", 0.0391, 0.104, 0.1059], ["O", "8f", 0.0727, 0.2433, 0.9853], ["O", "8f", 0.0844, 0.0951, 0.8628], ["O", "8f", 0.1687, 0.3912, 0.5911], ["N", "4e", 0, 0.3687, 0.25], ["N", "8f", 0.066, 0.1485, 0.9806], ["N", "8f", 0.1029, 0.2504, 0.4512], ["N", "8f", 0.1484, 0.085, 0.5358], ["H", "4e", 0, 0.6613, 0.25], ["H", "8f", 0.1074, 0.4344, 0.9426], ["H", "8f", 0.1061, 0.0477, 0.4452], ["H", "8f", 0.2037, 0.0517, 0.1479], ["H", "8f", 0.2014, 0.4338, 0.1241], ["S", "8f", 0.229, 0.2198, 0.7316]], "relaxed_in": "r²SCAN+rVV10", "starting_structure": "a measured one from the Crystallography Open Database"}, "ground_state": {"method": "r²SCAN+rVV10", "program": "dft", "energy_above_hull_meV_per_atom": 390, "magnetic_order": "none"}, "notes_on_the_results": {"notes": ["By Löwdin's projections, N1's p orbital along the axis of Vzz holds 1.58 electrons, and the two across it 1.20 each on average; N3's p orbital along the axis of Vzz holds 1.14 electrons, and the two across it 1.48 each on average; N4's p orbital along the axis of Vzz holds 1.47 electrons, and the two across it 1.25 each on average. These counts move charge from anions to cations, so they compare only between sites with like neighbours, and to about 0.03 electron. In our tests such counts followed large changes of a gradient, but not always those of about 10%.", "Where the asymmetry is near 1, Vzz's sign and axis say little."]}, "run_times": {"this_property": ["r²SCAN+rVV10 single point with electric field gradients (80 atoms, 45 k-points): 36 s on 16 vCPUs (Intel Xeon).", "r²SCAN+rVV10 single point (80 atoms, 45 k-points): 60 s on 16 vCPUs (Intel Xeon).", "Together these used 26 vCPU-minutes."]}}